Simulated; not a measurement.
{"formula": "YRuIn5", "space_group": "P4/mmm", "property": "orbital make-up of the electronic states", "method": {"name": "r²SCAN, with Löwdin's projections of the states", "program": "our DFT code", "known_error": "In our tests on 61 crystals, our DFT code and VASP agreed within 0.05 eV on a centre and 1 point on a share nine times in ten, but another choice of orbitals often changes a share by 10 to 60% of itself, and typically moves a centre by 0.1 eV, or by 0.3 for an early metal's d and 0.7 for a metal's p."}, "notes": ["Our DFT code projects the states on free atoms' orbitals, made orthogonal by Löwdin's method, and our own script averages over energy, so counts and shares are approximate.", "A shell's centre is the mean energy of the middle 80% of its filled states, over all its element's atoms, and its marks are the means around their 10% and 90% points. Its count includes its share of the bonds, so a formally empty shell has one too.", "Energies are from the Fermi level, and states are counted down to −12 eV, or −17 for Y 4d, In 5s and In 5p. A shell may have gaps between its marks, so its centre is a mean and needn't be a level. Weight in a distant band can pull a mark far out, and the centre too.", "Densities of states are of both spins, and are converged to about 5%, except beside narrow peaks and in dips. Those at the Fermi level are averaged over about 0.1 eV, so beside a steep edge they take in its tail.", "The rest of the states lies in shells that aren't named, such as most elements' outer s, or in no orbital, as between the atoms. Most metals' empty p shells aren't projected on, so their neighbours' counts and shares take in part of that weight.", "The d shell of Y is wide enough to take in part of the neighbours' states, so its weight in the filled states and at the Fermi level can be too high.", "These states are calculated without spin–orbit coupling, which would split In 5p."], "values": {"filled_shells": {"Y 4d": {"electrons_per_atom": 2.4, "centre_eV": -2.27, "lower_mark_eV": -6.0, "upper_mark_eV": -0.5}, "Ru 4d": {"electrons_per_atom": 7.6, "centre_eV": -1.84, "lower_mark_eV": -3.8, "upper_mark_eV": -0.6}, "In 5s": {"electrons_per_atom": 1.1, "centre_eV": -5.78, "lower_mark_eV": -8.5, "upper_mark_eV": -2.6}, "In 5p": {"electrons_per_atom": 1.9, "centre_eV": -3.22, "lower_mark_eV": -7.3, "upper_mark_eV": -0.8}}, "states_at_the_fermi_level_per_eV_per_atom": 0.38, "mean_states_per_eV_per_atom_in_ranges_from_the_fermi_level": {"−1.5 to 0 eV": 0.64, "−0.3 to 0 eV": 0.42, "0 to 0.3 eV": 0.35, "0 to 1.5 eV": 0.41}, "shares_at_the_fermi_level_percent": {"In 5p": 43, "Ru 4d": 31, "Y 4d": 17, "In 5s": 6, "the rest": 3}, "states_at_the_fermi_level_per_eV_per_atom_of_its_element": {"Y 4d": 0.45, "Ru 4d": 0.83, "In 5s": 0.031, "In 5p": 0.23}}, "structure": {"cell": {"a": 4.621, "c": 7.502}, "sites": [["Y", "1a", 0, 0, 0], ["Ru", "1b", 0, 0, 0.5], ["In", "1c", 0.5, 0.5, 0], ["In", "4i", 0, 0.5, 0.3035]], "relaxed_in": "r²SCAN", "starting_structure": "a calculated one from the Alexandria database"}, "ground_state": {"method": "r²SCAN", "program": "our DFT code", "energy_above_hull_meV_per_atom": 1, "magnetic_order": "none"}, "notes_on_the_results": {"notes": ["Within 1.5 eV of the Fermi level the density of states, per eV and atom and averaged over about 0.1 eV, is highest (1.06) at −1.00 eV. It stays above half of that from −2.88 to −0.73 eV, which reaches beyond those 1.5 eV. Within 1.5 eV of the Fermi level it is lowest (0.31) at +0.50 eV."]}, "run_times": {"this_property": ["Our DFT code, r²SCAN single point with density of states (7 atoms, 320 k-points, 1,764-point k-mesh for the density of states): 37 s on 4 vCPUs (AMD EPYC)."]}}